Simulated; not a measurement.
{"formula": "K3Ba3IrO8", "space_group": "R-3m", "property": "plasma frequency and Fermi velocity", "method": {"name": "r²SCAN", "program": "The DFT code and BoltzTraP2 26.3.1", "known_error": "In our tests on 28 metals, its plasma frequencies missed the measured ones by 13% in the median and were mostly too high, most of all in the magnets Fe and FeSn, at 1.7 and 2.6 times the measured."}, "notes": ["BoltzTraP2 interpolated the bands from 198 irreducible k-points. The sums over the Fermi surface are at 300 K, without spin–orbit coupling. The plasma frequency is Drude's, unscreened. All electrons are taken to have one mean free path λ, which isn't calculated. Correlations that make electrons heavier are left out.", "These are the figures of the magnetic order that is given, and can change much with that order.", "The remaining notes are on the crystal's structure and ground state.", "Without a U, r²SCAN can turn an insulating oxide or halide with moments into a metal.", "The magnetic orders were compared without spin–orbit coupling, which is strong on Ir, and can change which is lowest.", "r²SCAN can give a metal moments that are too large, or that the real one lacks, and can choose the wrong order."], "caution": "The crystal's structure or ground state is in some doubt; see the notes after the results.", "values": {"plasma_frequency_eV": 1.07, "rms_fermi_velocity_1e5_m_per_s": 1.12, "resistivity_times_mean_free_path_1e-16_ohm_m2": 51.7, "lowest_plasma_frequency_eV": 0.62, "highest_plasma_frequency_eV": 1.24, "resistivity_times_mean_free_path_along_best_axis_1e-16_ohm_m2": 40.4, "resistivity_times_mean_free_path_along_worst_axis_1e-16_ohm_m2": 118, "spin_polarisation_of_current_percent": 100}, "structure": {"cell": {"a": 7.487, "c": 18.578}, "sites": [["K", "9d", 0.5, 0, 0.5], ["Ba", "9e", 0.5, 0, 0], ["Ir", "3a", 0, 0, 0], ["O", "6c", 0, 0, 0.2602], ["O", "18h", 0.1231, 0.8769, 0.0588]], "relaxed_in": "r²SCAN", "starting_structure": "a calculated one from the Alexandria database"}, "ground_state": {"method": "r²SCAN", "program": "dft", "energy_above_hull_meV_per_atom": 72, "magnetic_order": "ferromagnetic"}, "notes_on_the_results": {"notes": ["The plasma frequency is 1.24 eV in the ab plane and 0.62 along c, with a root mean square of 1.07.", "The resistivity times λ is 40.4 × 10⁻¹⁶ Ω m² in the ab plane and 118 along c, with a harmonic mean of 51.7.", "The mean plasma frequency is 1.07 eV for the majority spin and 0.02 eV for the minority spin, which add in squares. In these sums the two spins have 0.71 and 0.00 states per eV and atom. With one relaxation time, the current's spin polarisation is 100%, in favour of the majority spin.", "The remaining notes are on the crystal's structure and ground state.", "The Ir ions lie on a symmetry axis and, by a rough count from the net moment, may have their d level partly filled. Uniform strains that split it led to no clearly lower state, but no run started from a Jahn–Teller distortion that alternates from ion to ion. So r²SCAN could have missed a gap that needs such a distortion, or an order of the orbitals or charges.", "The ground state's Fermi level lies about 0.1 eV below a gap of about 0.5 eV, with 1 hole between them for every 15 atoms."]}, "run_times": {"this_property": ["r²SCAN single point with band energies, 5 runs (15 atoms, 8×8×8 k-mesh, spin-polarised): from 31 s (bands at 40 k-points) to 1.9 min (bands at 320 k-points) on 16 vCPUs (Intel Xeon), summing to 4.8 min.", "BoltzTraP2, band interpolation and Boltzmann transport, 3 runs (15 atoms, 9 bands): from 4 s (85 irreducible k-points) to 5 s (40 irreducible k-points) on 4 vCPUs (AMD EPYC), summing to 13 s.", "Together these used 77 vCPU-minutes."]}}